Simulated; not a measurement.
{"series": "Ions by the loss of iPr from SnHₙ(iPr), in the gas", "what_changes": "the number of H ligands, n", "about": "These values are gathered from the members' own records, and the series may have further members that aren't given here. A pair of members is compared in the methods that have both. The methods disagree on it if two put it in opposite orders, each by more than any stated margin, and it's otherwise too close to tell if one is within that margin. Signs are counted likewise. A percentage is null where the mean size is within the margin. Agreement between methods doesn't show that they're right.", "quantities": [{"quantity": "the threshold at 0 K of dissociative attachment, with the electron on what is lost, in eV", "methods_and_checks": ["A threshold is the least energy that an electron has to bring for the parts at rest, with no barrier or resonance calculated, and a negative one means that the step gives out energy. Single points in PySCF, in a triple-zeta basis with diffuse functions (quadruple zeta for CCSD(T)), on ωB97X-D3(BJ) structures, with a shared spin–orbit shift and, unless the value is vertical, zero-point energy. A member may never have been made. Each ion has the lowest form that any start reached. Other isomers weren't searched for, and may lie lower. Thresholds of attachment aren't checked against measurements."], "members": [{"member": "e⁻ + Sn(iPr) → Sn + iPr⁻", "note": "One determinant may give only part of the spin–orbit lowering of the free Sn, so thresholds that produce it may be too high.", "ωB97M-V": 2.13, "PBE0-D3(BJ)": 2.2, "r²SCAN-D4": 2.1, "B2GP-PLYP-D3(BJ)": 2.23, "CCSD(T)": 2.11}, {"member": "e⁻ + SnH2(iPr) → SnH2 + iPr⁻", "ωB97M-V": 1.68, "PBE0-D3(BJ)": 1.8, "r²SCAN-D4": 1.76, "B2GP-PLYP-D3(BJ)": 1.74, "CCSD(T)": 1.66}, {"member": "e⁻ + SnH3(iPr) → SnH3 + iPr⁻", "ωB97M-V": 2.85, "PBE0-D3(BJ)": 2.85, "r²SCAN-D4": 2.69, "B2GP-PLYP-D3(BJ)": 2.93, "CCSD(T)": 2.87}], "agreement": {"margin": 0.05, "all methods": {"on_each_member's_sign": {"agree": 3, "disagree": 0}, "on_each_pair's_order": {"agree": 3, "disagree": 0}}, "PBE0-D3(BJ) against ωB97M-V": {"on_each_member's_sign": {"agree": 3, "disagree": 0}, "on_each_pair's_order": {"agree": 3, "disagree": 0}, "mean_difference": 0.0633, "mean_absolute_difference_as_percent_of_the_mean_size": 2.9, "mean_absolute_difference_in_changes_between_members_as_percent_of_their_mean_size": 10.3}, "r²SCAN-D4 against ωB97M-V": {"on_each_member's_sign": {"agree": 3, "disagree": 0}, "on_each_pair's_order": {"agree": 3, "disagree": 0}, "mean_difference": -0.0367, "mean_absolute_difference_as_percent_of_the_mean_size": 4.1, "mean_absolute_difference_in_changes_between_members_as_percent_of_their_mean_size": 20.5}, "B2GP-PLYP-D3(BJ) against ωB97M-V": {"on_each_member's_sign": {"agree": 3, "disagree": 0}, "on_each_pair's_order": {"agree": 3, "disagree": 0}, "mean_difference": 0.08, "mean_absolute_difference_as_percent_of_the_mean_size": 3.6, "mean_absolute_difference_in_changes_between_members_as_percent_of_their_mean_size": 3.4}, "CCSD(T) against ωB97M-V": {"on_each_member's_sign": {"agree": 3, "disagree": 0}, "on_each_pair's_order": {"agree": 3, "disagree": 0}, "mean_difference": -0.00667, "mean_absolute_difference_as_percent_of_the_mean_size": 0.9, "mean_absolute_difference_in_changes_between_members_as_percent_of_their_mean_size": 3.4}}}, {"quantity": "the threshold at 0 K of dissociative ionisation, in eV", "methods_and_checks": ["A threshold is the least energy that an electron has to bring for the parts at rest, with no barrier or resonance calculated, and a negative one means that the step gives out energy. Single points in PySCF, in a triple-zeta basis with diffuse functions (quadruple zeta for CCSD(T)), on ωB97X-D3(BJ) structures, with a shared spin–orbit shift and, unless the value is vertical, zero-point energy. A member may never have been made. Each ion has the lowest form that any start reached. Other isomers weren't searched for, and may lie lower. The check that follows covers only the members that are marked as within it. On 16 measured thresholds of dissociative ionisation (of halomethanes, three hydrides and three carbonyls), ωB97M-V is off by a mean of 0.25 eV (2.1%), which passes the limit of 3% that was set beforehand, as do its trends."], "members": [{"member": "e⁻ + Sn(iPr) → Sn⁺ + iPr + 2 e⁻", "ωB97M-V": 8.88, "PBE0-D3(BJ)": 8.95, "r²SCAN-D4": 8.93, "B2GP-PLYP-D3(BJ)": 8.94, "CCSD(T)": 9.02}, {"member": "e⁻ + SnH2(iPr) → SnH2⁺ (as loosely held pieces) + iPr + 2 e⁻", "note": "SnH2⁺ has 2 stretched or broken Sn–H bonds (2.47 Å) and 1 new H–H contact at a bonding distance (0.76 Å). Without the long bonds, its pieces are Sn (Hirshfeld charge +0.86) and H2 (Hirshfeld charge +0.14). So this value isn't comparable with an intact ion's.", "ωB97M-V": 9.1, "PBE0-D3(BJ)": 9.14, "r²SCAN-D4": 9.15, "B2GP-PLYP-D3(BJ)": 9.02, "CCSD(T)": 9.18}, {"member": "e⁻ + SnH3(iPr) → SnH3⁺ + iPr + 2 e⁻", "ωB97M-V": 10.12, "PBE0-D3(BJ)": 10.07, "r²SCAN-D4": 10.01, "B2GP-PLYP-D3(BJ)": 10.14, "CCSD(T)": 10.26}], "agreement": {"margin": 0.05, "all methods": {"on_each_member's_sign": {"agree": 3, "disagree": 0}, "on_each_pair's_order": {"agree": 3, "disagree": 0}}, "PBE0-D3(BJ) against ωB97M-V": {"on_each_member's_sign": {"agree": 3, "disagree": 0}, "on_each_pair's_order": {"agree": 3, "disagree": 0}, "mean_difference": 0.02, "mean_absolute_difference_as_percent_of_the_mean_size": 0.6, "mean_absolute_difference_in_changes_between_members_as_percent_of_their_mean_size": 9.7}, "r²SCAN-D4 against ωB97M-V": {"on_each_member's_sign": {"agree": 3, "disagree": 0}, "on_each_pair's_order": {"agree": 3, "disagree": 0}, "mean_difference": -0.00333, "mean_absolute_difference_as_percent_of_the_mean_size": 0.7, "mean_absolute_difference_in_changes_between_members_as_percent_of_their_mean_size": 12.9}, "B2GP-PLYP-D3(BJ) against ωB97M-V": {"on_each_member's_sign": {"agree": 3, "disagree": 0}, "on_each_pair's_order": {"agree": 3, "disagree": 0}, "mean_difference": 0.0, "mean_absolute_difference_as_percent_of_the_mean_size": 0.6, "mean_absolute_difference_in_changes_between_members_as_percent_of_their_mean_size": 11.3}, "CCSD(T) against ωB97M-V": {"on_each_member's_sign": {"agree": 3, "disagree": 0}, "on_each_pair's_order": {"agree": 3, "disagree": 0}, "mean_difference": 0.12, "mean_absolute_difference_as_percent_of_the_mean_size": 1.3, "mean_absolute_difference_in_changes_between_members_as_percent_of_their_mean_size": 4.8}}}, {"quantity": "the threshold at 0 K of dissociative attachment, with the electron on what remains, in eV", "methods_and_checks": ["A threshold is the least energy that an electron has to bring for the parts at rest, with no barrier or resonance calculated, and a negative one means that the step gives out energy. Single points in PySCF, in a triple-zeta basis with diffuse functions (quadruple zeta for CCSD(T)), on ωB97X-D3(BJ) structures, with a shared spin–orbit shift and, unless the value is vertical, zero-point energy. A member may never have been made. Each ion has the lowest form that any start reached. Other isomers weren't searched for, and may lie lower. Thresholds of attachment aren't checked against measurements."], "members": [{"member": "e⁻ + Sn(iPr) → Sn⁻ + iPr", "ωB97M-V": 0.73, "PBE0-D3(BJ)": 0.54, "r²SCAN-D4": 0.31, "B2GP-PLYP-D3(BJ)": 0.76, "CCSD(T)": 0.65}, {"member": "e⁻ + SnH2(iPr) → SnH2⁻ + iPr", "ωB97M-V": 0.25, "PBE0-D3(BJ)": 0.16, "r²SCAN-D4": -0.01, "B2GP-PLYP-D3(BJ)": 0.28, "CCSD(T)": 0.26}, {"member": "e⁻ + SnH3(iPr) → SnH3⁻ + iPr", "ωB97M-V": 0.7, "PBE0-D3(BJ)": 0.61, "r²SCAN-D4": 0.42, "B2GP-PLYP-D3(BJ)": 0.76, "CCSD(T)": 0.75}], "agreement": {"margin": 0.05, "all methods": {"on_each_member's_sign": {"agree": 2, "disagree": 0, "too_close_to_tell": 1}, "on_each_pair's_order": {"agree": 2, "disagree": 0, "too_close_to_tell": 1}}, "PBE0-D3(BJ) against ωB97M-V": {"on_each_member's_sign": {"agree": 3, "disagree": 0}, "on_each_pair's_order": {"agree": 2, "disagree": 0, "too_close_to_tell": 1}, "mean_difference": -0.123, "mean_absolute_difference_as_percent_of_the_mean_size": 22.0, "mean_absolute_difference_in_changes_between_members_as_percent_of_their_mean_size": 20.8}, "r²SCAN-D4 against ωB97M-V": {"on_each_member's_sign": {"agree": 2, "disagree": 0, "too_close_to_tell": 1}, "on_each_pair's_order": {"agree": 2, "disagree": 0, "too_close_to_tell": 1}, "mean_difference": -0.32, "mean_absolute_difference_as_percent_of_the_mean_size": 57.1, "mean_absolute_difference_in_changes_between_members_as_percent_of_their_mean_size": 33.3}, "B2GP-PLYP-D3(BJ) against ωB97M-V": {"on_each_member's_sign": {"agree": 3, "disagree": 0}, "on_each_pair's_order": {"agree": 2, "disagree": 0, "too_close_to_tell": 1}, "mean_difference": 0.04, "mean_absolute_difference_as_percent_of_the_mean_size": 7.1, "mean_absolute_difference_in_changes_between_members_as_percent_of_their_mean_size": 6.3}, "CCSD(T) against ωB97M-V": {"on_each_member's_sign": {"agree": 3, "disagree": 0}, "on_each_pair's_order": {"agree": 2, "disagree": 0, "too_close_to_tell": 1}, "mean_difference": -0.00667, "mean_absolute_difference_as_percent_of_the_mean_size": 8.3, "mean_absolute_difference_in_changes_between_members_as_percent_of_their_mean_size": 27.1}}}]}